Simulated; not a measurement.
{"formula": "Rb2N2Cl", "space_group": "C2/m", "property": "band gap", "method": {"name": "HSE06, without phonons or spin–orbit coupling", "program": "dft", "known_error": "We have no test on such magnets, and in our tests on 44 magnetic insulators of 3d metals HSE06 missed the measured gap by 0.7 eV on average."}, "notes": ["Whether the gap is direct is judged in the zone of the magnetic cell, which is twice as large as the crystal's primitive cell and folds its bands.", "The remaining notes are on the crystal's structure and ground state.", "r²SCAN+rVV10 can choose the wrong magnetic order, or give one to a crystal that really has none."], "caution": "The crystal's structure or ground state is in some doubt; see the notes after the results.", "structure": {"cell": {"a": 7.846, "b": 4.578, "c": 8.231, "beta": 114.55}, "sites": [["Rb", "4i", 0.2255, 0, 0.7431], ["N", "4i", 0.4542, 0, 0.5407], ["Cl", "2a", 0, 0, 0]], "relaxed_in": "r²SCAN+rVV10", "starting_structure": "a calculated one from the Alexandria database"}, "values": {"band_gap_eV": 1.45, "gap_type": "indirect", "least_direct_gap_eV": 1.8, "sizes_of_the_largest_moments_within_atomic_spheres_μB": {"N": 0.15}}, "ground_state": {"method": "r²SCAN+rVV10", "program": "dft", "energy_above_hull_meV_per_atom": 13, "band_gap_eV": 0.33, "magnetic_order": "antiferromagnetic"}, "notes_on_the_results": {"notes": ["The remaining notes are on the crystal's structure and ground state.", "In its magnetic order, a distortion strains the crystal by up to 0.5%, which is averaged out in the structure that is given."]}, "run_times": {"this_property": ["HSE06 single point with band energies (10 atoms, 40 k-points, bands at 8 k-points, spin-polarised): 41 s on 16 vCPUs (Intel Xeon)."]}}